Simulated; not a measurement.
{"formula": "Cs2TeCl6", "space_group": "Fm-3m", "property": "orbital make-up of the electronic states", "method": {"name": "r²SCAN+rVV10, with Löwdin's projections of the states", "program": "our DFT code", "known_error": "In our tests on 61 crystals, our DFT code and VASP agreed within 0.05 eV on a centre and 1 point on a share nine times in ten, but another choice of orbitals often changes a share by 10 to 60% of itself, and typically moves a centre by 0.1 eV, or by 0.3 for an early metal's d and 0.7 for a metal's p."}, "notes": ["Our DFT code projects the states on free atoms' orbitals, made orthogonal by Löwdin's method, and our own script averages over energy, so counts and shares are approximate.", "A shell's centre is the mean energy of the middle 80% of its filled states, over all its element's atoms, and its marks are the means around their 10% and 90% points. Its count includes its share of the bonds, so a formally empty shell has one too.", "Energies are from the valence-band top, and states are counted down to −17 eV. A shell may have gaps between its marks, so its centre is a mean and needn't be a level. Weight in a distant band can pull a mark far out, and the centre too.", "The shares of the highest filled and the lowest empty state are means over any states that are degenerate with them. Those within 0.3 eV can differ, since a flatter band nearby can outweigh that state.", "The rest of the states lies in shells that aren't named, such as most elements' outer s, or in no orbital, as between the atoms. Most metals' empty p shells aren't projected on, so their neighbours' counts and shares take in part of that weight.", "The empty d shell of Cs isn't projected on, so the other atoms' shares take in part of that weight.", "These states are calculated without spin–orbit coupling, which would split Cs 5p and Te 5p.", "The remaining notes are on the crystal's structure and ground state.", "The gap of a halide in r²SCAN+rVV10 is typically 25 to 35% too narrow, by our tests.", "With spin–orbit coupling a gap in r²SCAN+rVV10 is usually too narrow, so it needn't be nearer the real one than the gap without."], "values": {"filled_shells": {"Cs 5p": {"electrons_per_atom": 6.0, "centre_eV": -6.68, "lower_mark_eV": -6.8, "upper_mark_eV": -6.4}, "Te 5s": {"electrons_per_atom": 2.0, "centre_eV": -10.5, "lower_mark_eV": -15.8, "upper_mark_eV": -0.2}, "Te 5p": {"electrons_per_atom": 2.6, "centre_eV": null, "lower_mark_eV": null, "upper_mark_eV": -4.6}, "Cl 3p": {"electrons_per_atom": 5.5, "centre_eV": -2.07, "lower_mark_eV": -4.2, "upper_mark_eV": -1.1}}, "shares_within_0.3_eV_of_the_valence_band_top_percent": {"Cl 3p": 82, "Te 5s": 17, "the rest": 1}, "shares_within_0.3_eV_of_the_conduction_band_bottom_percent": {"Te 5p": 54, "Cl 3p": 36, "the rest": 10}, "shares_of_the_highest_filled_state_percent": {"Cl 3p": 82, "Te 5s": 17, "the rest": 1}, "shares_of_the_lowest_empty_state_percent": {"Te 5p": 55, "Cl 3p": 34, "the rest": 11}}, "structure": {"cell": {"a": 10.37}, "sites": [["Cs", "8c", 0.25, 0.25, 0.25], ["Te", "4a", 0, 0, 0], ["Cl", "24e", 0.2462, 0, 0]], "relaxed_in": "r²SCAN+rVV10", "starting_structure": "a measured one from the Crystallography Open Database"}, "ground_state": {"method": "r²SCAN+rVV10", "program": "our DFT code", "energy_above_hull_meV_per_atom": 0, "magnetic_order": "none"}, "notes_on_the_results": {"notes": ["Part of Te 5p lies far down, among the s bands, which pull its lower mark down to −14.6 eV, and can pull its centre too, which comes out at −5.82 eV, so neither is given as a value.", "The highest energy at which Cs 5p holds most of the states is −6.54 eV, and the next band begins 1.45 eV above that."]}, "run_times": {"this_property": ["Our DFT code, r²SCAN+rVV10 single point with density of states (9 atoms, 5×5×5 k-mesh, 10×10×10 k-mesh for the density of states): 16 s on 16 vCPUs (Intel Xeon)."]}}